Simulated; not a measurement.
{"step": "SiHBr2* → SiHBr* + Br*", "face": "NbSi₂(10-12)", "about": "Part of a network of reactions for the thermal atomic layer deposition of NbSi2 on itself. The slab was cut from the crystal at rev-vdW-DF2's lattice (a = 4.810, c = 6.607 Å), and is 7.6 Å thick, with its lowest 52% of atoms held and Si outermost. In rev-vdW-DF2 it had the lowest surface energy, by only 1 to 3%, of 24 endings of 6 low-index faces that aren't polar, each in its smallest cell, at chemical potentials midway between those of the film's equilibria with its two neighbouring solids. In rev-vdW-DF2's tests of this slab with Cl, CO and an adatom, a finer k-mesh than the energies' moved an energy of adsorption by up to 0.006 eV (0.5%), a wider cell (where the site was the same) by 0.01 eV (1.0%), and more held layers by 0.03 eV (2.5%), where the percentages are of those energies' mean size.", "method": "Plane-wave PAW DFT in our DFT code. rev-vdW-DF2 made the structures and vibrations, from starts that learned potentials proposed, and r²SCAN+rVV10, optB88-vdW and RPBE are single points on those structures. optB88-vdW is close kin to rev-vdW-DF2, so their agreement shows little, and RPBE has no dispersion, so it binds large fragments too weakly. A star marks what is adsorbed. Each fragment is alone in its cell on a clean face, where a film that grows is crowded and rough. Energies are electronic, with no zero-point energy unless they say so. The slab is Nb27Si60, with its lowest 45 atoms held, in a cell of 1.53 nm² by 25 Å, with a dipole correction. Its k-mesh is 2×2 shifted for structures and 3×3 shifted for energies, which are extrapolated from a Gaussian smearing of 0.2 eV. Each energy had a search for lower electronic states. rev-vdW-DF2's also tested for a magnet, and the other methods have spin only where it found one. Wavenumbers are with the slab held still, so by the reduced mass the stretch of a bond to one of its atoms is too low, by up to about half where that atom is much the lighter. Reactants and products are each at their lowest found, and apart, from runs that aren't among those timed here. Atoms count as bonded within 1.22 times the sum of their covalent radii plus 0.1 Å, and hollows of different stacking aren't told apart.", "search": "The learned potential PET-MAD began 18 scans and 40 guesses with the bonds half made, and refined the lowest, which it also tried at 24 other places. Another learned potential climbed from 32 copies of the lowest tops. DFT tried 4 of the lowest paths, and a lower one may exist. Moves between sites and conformers are taken to be faster than the step. One calculator jumped between all these structures, which is the likely cause of any warning on its trajectory's energy.", "known_errors": ["Against 15 barriers of small molecules on Ru, Rh, Ir and NiAl, derived from measurements (three are those of functionals that match molecular beams, one of them RPBE), the mean absolute error was 0.41 eV (46% of the mean size) in rev-vdW-DF2, 0.50 (55%) in r²SCAN+rVV10, 0.35 (39%) in optB88-vdW and 0.16 (18%) in RPBE. On average rev-vdW-DF2 put the 7 from the gas 0.56 eV (77%) too low, the 5 splittings on the surface 0.29 eV (31%) too low and the 3 recombinations 0.28 eV (22%) too high. In rev-vdW-DF2, 29 differences between them of over 0.2 eV (0.87 on average) were 58% off, and 86% had the right sign. So rev-vdW-DF2 missed our pass mark (0.2 eV and 25%, with differences under 50% off and 85% right in sign). RPBE met it. Trends between faces are barely tested. No measured case had a halogen, a precursor or a large ligand, or was on Mo or a silicide.", "A random 162 steps were searched again on PET-MAD alone, about three times as hard and from another seed. In rev-vdW-DF2 its top was over 0.1 eV lower (about 14% of a typical barrier) in 24, and that much higher in 11. Only 10 of the lower ones were converged saddles that lead to the products, and those were at most 0.5 eV lower.", "As a test of the program alone, VASP made r²SCAN+rVV10 single points on the same structures for 1099 steps of smaller fragments without spin. Its barriers differed from our DFT code's by a mean 0.004 eV (0.6% of their mean size), and by at most 0.03."], "outcome": "On the lowest proposed path DFT found no saddle, and its start relaxed straight to the products. The top is no stationary point: DFT relaxed it with its reacting coordinates held where PET-MAD's path was highest, and with springs on any other bond within the adsorbate that was about to part.", "top_above_the_reactants_eV": {"rev-vdW-DF2": -0.04, "r²SCAN+rVV10": -0.07, "optB88-vdW": 0.01, "RPBE": 0.1, "range": "0.17 eV, of values near zero (0.08 eV without RPBE)"}, "reaction_energy_eV": {"rev-vdW-DF2": -0.78, "r²SCAN+rVV10": -0.91, "optB88-vdW": -0.71, "RPBE": -0.67, "range": "0.24 eV, 31% of their mean size (0.20 eV without RPBE)", "signs": "agree"}, "rates": {"about": "By transition-state theory, at kT/h over the highest in free energy of the top and the two sides, with no tunnelling, diffusion or count of equivalent paths. Where two fragments meet, a constant is per site, and is to be multiplied by both coverages. The adsorbate's atoms vibrate harmonically on a rigid slab, with imaginary modes and those under 50 cm⁻¹ raised to that, which understates the entropy of what is loosely bound.", "°C": [200, 300, 400], "forward": {"rev-vdW-DF2_zero_point_change_to_the_top_eV": -0.01, "rev-vdW-DF2_prefactor_over_the_top_at_300_°C_per_s": "2.3e+12", "log10_rate_constant_per_s": {"rev-vdW-DF2": [12.9, 12.8, 12.7], "r²SCAN+rVV10": [13.0, 13.1, 13.0], "optB88-vdW": [12.3, 12.3, 12.4], "RPBE": [11.4, 11.6, 11.7], "range": [1.6, 1.5, 1.3], "range_without_RPBE": [0.7, 0.8, 0.6]}}, "backward": {"rev-vdW-DF2_zero_point_change_to_the_top_eV": 0.01, "rev-vdW-DF2_prefactor_over_the_top_at_300_°C_per_s": "2.9e+12", "log10_rate_constant_per_s": {"rev-vdW-DF2": [4.4, 5.8, 6.8], "r²SCAN+rVV10": [3.2, 5.0, 6.1], "optB88-vdW": [4.6, 6.0, 7.0], "RPBE": [4.2, 5.6, 6.6], "range": [1.4, 1.0, 0.9], "range_without_RPBE": [1.4, 1.0, 0.9]}}}, "in_rev-vdW-DF2": {"apart": {"SiHBr2*": "Si to 2 Nb and 1 Si; H to 1 Nb", "Br*": "Br to 1 Nb and 1 Si", "SiHBr*": "Si to 2 Nb and 2 Si; H to 1 Nb"}, "along_the_path": {"top": {"eV_against_the_top_on_the_structures_mesh": 0.0, "parting_Br1–Si2_Å": 2.67, "bonded": "Br to 1 Si; Si to 2 Nb and 1 Si; H to 1 Nb"}, "after": {"eV_against_the_top_on_the_structures_mesh": -0.67, "parting_Br1–Si2_Å": 4.27, "bonded": "Br to 1 Nb and 1 Si; Si to 2 Nb and 2 Si; H to 1 Nb"}}, "at_the_top": {"bonds_to_the_slab_Å": {"Br1–Si(s)": [2.43], "Si2–Nb(s)": [2.55, 2.67], "Si2–Si(s)": [2.65], "H3–Nb(s)": [1.94]}, "own_bonds_Å": {"Br1–Si2": 2.67, "Si2–H3": 1.64, "Si2–Br4": 2.26}, "bader_charge_e": -0.73, "bader_charges_e": {"Br1": -0.54, "Si2": 1.02, "H3": -0.59, "Br4": -0.62}, "work_function_eV": {"clean": 4.98, "with_it": 5.0}, "d_band_centre_of_the_bonded_atoms_when_clean_eV": 0.6, "largest_move_of_a_slab_atom_Å": 0.12, "wavenumbers_cm-1": "36i 41 51 66 109 130 171 210 432 567 1302 1363", "structure_Å": "Br1 0.00 0.00 1.95; Si2 1.07 2.09 0.67; H3 2.36 1.07 0.78; Br4 1.42 3.31 2.54; Si(s) 0.30 -0.18 -0.46; Nb(s) -0.27 2.21 -1.50; Nb(s) 2.75 1.05 -1.13"}}, "notes": ["Another path has a saddle in rev-vdW-DF2, at +0.14 eV from this top.", "In rev-vdW-DF2, r²SCAN+rVV10 the top lies below the reactants or the products, so the barrier is only the rise to the higher of those."], "run_times": ["a search for a fragment's poses with the learned potential PET-MAD (91 atoms): 549 s on 16 vCPUs (Intel Xeon).", "a search for a step's saddles with the learned potential PET-MAD (91 atoms): 963 s on 16 vCPUs (AMD EPYC).", "rev-vdW-DF2 search for a saddle and its ends in our DFT code, with the learned potential PET-MAD choosing the steps, 2 runs (91 atoms): 1,317 to 3,515 s each on 16 vCPUs (Intel Xeon).", "rev-vdW-DF2 relaxation of a slab in our DFT code (87 atoms): 33 s on 16 vCPUs (AMD EPYC).", "rev-vdW-DF2 single point on a slab in our DFT code, with a search for lower electronic states, 3 runs (87 to 91 atoms): 16 to 187 s each on 16 vCPUs (AMD EPYC).", "r²SCAN+rVV10 single point on a slab in our DFT code, with a search for lower electronic states, 2 runs (87 to 91 atoms): 89 to 134 s each on 16 vCPUs (AMD EPYC).", "optB88-vdW single point on a slab in our DFT code, with a search for lower electronic states, 2 runs (87 to 91 atoms): 48 to 78 s each on 16 vCPUs (AMD EPYC).", "RPBE single point on a slab in our DFT code, with a search for lower electronic states, 2 runs (87 to 91 atoms): 24 to 152 s each on 16 vCPUs (AMD EPYC, Intel Xeon).", "searches for saddles and their ends with a learned potential, and not DFT (91 atoms): 19 s on one shared H100.", "rev-vdW-DF2 force constants of an adsorbate by finite differences in our DFT code (91 atoms): 273 s on 16 vCPUs (AMD EPYC)."]}